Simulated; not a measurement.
{"material": "amorphous Hf₅₅Al₁₇Ti₁₅Sr₁₃ oxide", "family": "amorphous high-κ oxides", "design": {"base": "Hf", "second": "Ti", "second_percent": 15, "third": "Al", "third_percent": 17, "fourth": "Sr", "fourth_percent": 13, "nitrogen": 0}, "nominal_atomic_percent": {"Al": 6.1, "Hf": 19.75, "O": 64.09, "Sr": 4.67, "Ti": 5.39}, "method": "One cell of this glass, which learned potentials quenched from the melt and DFT then relaxed. One cell's values scatter about the glass's. Springs kept the hot anions from pairing. So fast a quench leaves more disorder than a real glass has, and the composition may really crystallise or unmix. VASP then calculated the cells in r²SCAN+rVV10 at one k-point, without spin. A cell counts as relaxed if no force is over 0.15 eV/Å. A learned potential proposes how the ions follow a strain or a field, and directions in which it slides are pinned. That can leave one cell's modulus a fifth too high. The moduli are Voigt's averages, an upper bound. Neighbours are counted within 1.32 times the cation's usual distance to its three nearest anions, and their means are over the cations. The mean bond length averages each kind of bond's median. The formation energy is from the elements' crystals and molecules, whose runs had their own cutoff and k-meshes, with no correction. The electrons' responses are plain r²SCAN's. The spectrum is of independent electrons on a finer mesh, with the empty bands raised by HSE06's shift. Tauc's line is fitted where α is 30,000 to 200,000 per cm, and no gap is given where it ends well below the cells' lowest transitions. The index is at 633 nm, from ε∞ in a finite field, with that spectrum's dispersion.", "check_against_measurements": {"summary": "Against measurements on dense films and bulk glasses of oxides and oxynitrides, this method's mean error, and its root-mean-square error in a change, were: density 1% low and 5% (45 cases); Young's modulus 18% low and 21% (29 cases); index 1% high and 3% (34 cases); dielectric constant κ 3% low and 37% (76 cases); Tauc gap 13% low and 23% (31 cases, and 1 with no value). Over amorphous materials of all sorts, they were 1% high and 2% for 50 bond lengths, and 1% high and 13% for 53 coordination numbers. No formation energy or thermal conductivity was compared.", "properties": {"density": {"bar": "met", "least_change_taken_as_resolved": "12%"}, "Young's modulus": {"bar": "missed, with an error in a change of 21% (23% among films), against a bar of 11% and 64% for predicting no change", "least_change_taken_as_resolved": "26%"}, "refractive index": {"bar": "missed, with an error in a change of 4.1% among films, against a bar of 3.5% and 19% for predicting no change", "least_change_taken_as_resolved": "7%"}, "dielectric constant κ": {"bar": "missed, with an error in a change of 37% (45% among films), against a bar of 15% and 90% for predicting no change", "least_change_taken_as_resolved": "57%"}, "Tauc gap": {"bar": "missed, with an error in a change of 23%, against a bar of 9% and 39% for predicting no change", "least_change_taken_as_resolved": "26%"}, "mean bond length": {"bar": "missed, with an error in a change of 2.7% among films, against a bar of 2% and 22% for predicting no change", "least_change_taken_as_resolved": "4%"}, "mean coordination number": {"bar": "missed, with an error in a change of 13% (15% among films), against a bar of 10% and 69% for predicting no change", "least_change_taken_as_resolved": "17%"}}}, "atoms_in_the_cell": {"Al": 6, "Hf": 19, "O": 63, "Sr": 4, "Ti": 6}, "density_g_per_cm3": 7.13, "youngs_modulus_gpa": 132.694, "mean_coordination": 6.029, "mean_bond_length_angstrom": 2.113, "formation_energy_ev_per_atom": -3.555, "static_dielectric_constant": 17.963, "refractive_index": 2.04, "tauc_gap_ev": 4.506, "bulk_modulus_gpa": 115.529, "shear_modulus_gpa": 50.702, "electronic_dielectric_constant": 4.032, "hse06_gap_between_levels_at_gamma_ev": 4.535, "failures": [], "structure_from_the_learned_potential": {"cubic_cell_side_angstrom": 10.685, "positions_angstrom": {"Al": [[2.734, 9.112, 7.996], [5.508, 9.162, 8.891], [9.749, 1.913, 8.969], [8.524, 10.015, 7.48], [0.892, 10.077, 10.066], [9.984, 1.302, 5.703]], "Hf": [[6.507, 10.547, 5.467], [3.102, 5.812, 6.892], [4.964, 6.715, 3.755], [3.245, 9.121, 5.156], [10.455, 7.177, 8.258], [1.808, 5.936, 3.461], [8.611, 1.059, 3.044], [8.786, 6.485, 4.771], [9.366, 4.565, 10.312], [1.327, 2.655, 0.35], [8.62, 9.501, 10.389], [6.953, 6.195, 1.324], [4.603, 1.272, 3.098], [3.213, 1.758, 6.134], [6.441, 9.459, 1.702], [10.065, 7.15, 1.605], [7.163, 5.525, 8.158], [4.019, 0.872, 10.501], [6.665, 1.949, 8.638]], "O": [[0.163, 3.452, 9.389], [3.552, 2.093, 1.431], [4.884, 10.619, 1.437], [5.208, 5.26, 0.911], [1.487, 6.133, 8.142], [5.437, 3.087, 2.831], [6.747, 3.725, 7.535], [7.445, 5.518, 10.144], [3.136, 7.579, 3.797], [6.092, 7.356, 8.233], [9.296, 8.1, 3.603], [10.1, 10.529, 3.77], [3.062, 7.863, 6.797], [7.207, 0.599, 7.187], [1.099, 8.947, 8.698], [2.705, 2.175, 9.485], [1.395, 7.185, 1.805], [8.217, 2.978, 2.657], [2.771, 3.608, 7.008], [8.618, 0.348, 9.068], [4.902, 6.216, 5.751], [7.734, 8.927, 6.023], [8.926, 8.574, 8.558], [10.486, 9.137, 0.49], [8.135, 7.931, 1.187], [6.946, 6.028, 3.504], [6.586, 0.106, 3.333], [9.718, 2.15, 7.22], [1.08, 1.455, 2.068], [5.214, 2.745, 9.97], [10.387, 3.609, 1.163], [6.603, 9.059, 10.343], [9.935, 10.309, 6.44], [8.816, 5.412, 1.586], [3.718, 5.194, 3.092], [10.109, 2.334, 4.059], [8.124, 1.169, 4.999], [1.169, 1.627, 5.578], [7.412, 6.312, 6.264], [1.245, 8.911, 4.788], [9.216, 5.485, 8.21], [5.563, 7.685, 2.011], [2.403, 10.41, 0.14], [2.589, 4.291, 0.643], [10.333, 6.481, 10.334], [5.451, 9.431, 7.067], [10.401, 5.948, 3.316], [3.151, 2.459, 4.192], [4.726, 2.152, 7.535], [8.311, 2.859, 9.623], [4.167, 5.193, 8.583], [3.236, 10.564, 3.793], [2.902, 10.471, 6.811], [1.807, 5.626, 5.397], [5.35, 8.629, 4.728], [1.135, 3.958, 3.266], [8.126, 10.673, 1.312], [0.234, 1.004, 9.976], [3.851, 8.76, 9.283], [9.074, 4.529, 4.836], [5.076, 1.247, 5.18], [10.053, 7.34, 6.172], [5.498, 0.294, 9.284]], "Sr": [[0.264, 4.129, 6.824], [6.806, 3.537, 4.938], [2.904, 6.545, 10.39], [1.529, 9.703, 2.359]], "Ti": [[9.742, 3.998, 3.035], [1.351, 2.214, 3.694], [6.12, 7.76, 6.428], [10.199, 9.098, 4.983], [3.936, 3.345, 8.682], [4.208, 3.989, 1.681]]}}, "structure_relaxed_by_dft": {"cubic_cell_side_angstrom": 10.659, "positions_angstrom": {"Al": [[2.708, 9.098, 7.984], [5.492, 9.123, 8.861], [9.722, 1.923, 8.943], [8.509, 10.002, 7.46], [0.868, 10.049, 10.05], [9.969, 1.289, 5.672]], "Hf": [[6.49, 10.526, 5.446], [3.105, 5.785, 6.883], [4.944, 6.67, 3.734], [3.246, 9.079, 5.157], [10.422, 7.153, 8.233], [1.802, 5.922, 3.456], [8.591, 1.057, 3.019], [8.759, 6.466, 4.75], [9.341, 4.564, 10.284], [1.318, 2.631, 0.348], [8.576, 9.47, 10.361], [6.938, 6.19, 1.325], [4.588, 1.281, 3.081], [3.222, 1.752, 6.129], [6.417, 9.436, 1.707], [10.039, 7.143, 1.596], [7.129, 5.509, 8.142], [4.005, 0.845, 10.467], [6.651, 1.932, 8.624]], "O": [[0.161, 3.448, 9.357], [3.51, 2.079, 1.423], [4.855, 10.589, 1.439], [5.185, 5.271, 0.898], [1.487, 6.121, 8.126], [5.425, 3.083, 2.798], [6.722, 3.708, 7.514], [7.425, 5.525, 10.122], [3.135, 7.566, 3.775], [6.071, 7.349, 8.209], [9.278, 8.077, 3.584], [10.091, 10.512, 3.778], [3.052, 7.843, 6.798], [7.183, 0.595, 7.168], [1.075, 8.919, 8.685], [2.689, 2.135, 9.451], [1.401, 7.17, 1.793], [8.198, 2.973, 2.65], [2.781, 3.612, 6.996], [8.589, 0.361, 9.051], [4.878, 6.19, 5.735], [7.723, 8.91, 6.007], [8.898, 8.56, 8.53], [10.443, 9.116, 0.506], [8.105, 7.921, 1.202], [6.935, 6.013, 3.504], [6.57, 0.11, 3.319], [9.691, 2.136, 7.193], [1.066, 1.435, 2.063], [5.19, 2.723, 9.975], [10.368, 3.61, 1.156], [6.573, 9.006, 10.319], [9.924, 10.276, 6.425], [8.797, 5.404, 1.585], [3.698, 5.174, 3.061], [10.095, 2.324, 4.033], [8.114, 1.156, 4.981], [1.177, 1.63, 5.565], [7.387, 6.285, 6.25], [1.253, 8.86, 4.779], [9.18, 5.467, 8.188], [5.539, 7.665, 2.016], [2.38, 10.374, 0.147], [2.597, 4.272, 0.585], [10.298, 6.481, 10.297], [5.431, 9.407, 7.038], [10.377, 5.936, 3.311], [3.153, 2.478, 4.189], [4.717, 2.141, 7.542], [8.282, 2.86, 9.609], [4.182, 5.187, 8.57], [3.229, 10.569, 3.835], [2.899, 10.452, 6.81], [1.81, 5.609, 5.384], [5.347, 8.595, 4.719], [1.142, 3.945, 3.224], [8.096, 10.658, 1.297], [0.224, 1.008, 9.958], [3.831, 8.751, 9.269], [9.066, 4.515, 4.823], [5.079, 1.276, 5.171], [10.019, 7.313, 6.161], [5.499, 0.277, 9.261]], "Sr": [[0.261, 4.118, 6.799], [6.799, 3.528, 4.942], [2.894, 6.561, 10.374], [1.562, 9.665, 2.357]], "Ti": [[9.739, 3.995, 3.012], [1.367, 2.199, 3.688], [6.119, 7.745, 6.397], [10.181, 9.076, 4.969], [3.919, 3.341, 8.691], [4.197, 3.975, 1.638]]}}, "run_times": ["melt and quench on the learned potential PET-MAD-S 1.6 (with VASP's single points, to correct its pressure), 6 runs (98 to 100 atoms): 7,037 to 9,686 s each on 4 vCPUs (AMD EPYC).", "r²SCAN+rVV10 relaxation in VASP, 6 runs (98 to 100 atoms): 586 to 8,163 s each on 16 vCPUs (AMD EPYC).", "r²SCAN response to a field in VASP, 4 runs (98 to 100 atoms): 1,034 to 1,722 s each on 16 vCPUs (AMD EPYC, Intel Xeon).", "r²SCAN+rVV10 force constants in VASP, 4 runs (98 to 100 atoms): 625 to 1,190 s each on 16 vCPUs (AMD EPYC, Intel Xeon).", "r²SCAN+rVV10 elastic constants in VASP, 5 runs (98 to 100 atoms): 1,318 to 1,570 s each on 16 vCPUs (AMD EPYC).", "HSE06 levels in VASP, 4 runs (98 to 100 atoms): 182 to 330 s each on 16 vCPUs (AMD EPYC, Intel Xeon).", "r²SCAN optical spectrum in VASP, 4 runs (98 to 100 atoms): 807 to 947 s each on 16 vCPUs (AMD EPYC).", "r²SCAN+rVV10 elastic constants in VASP, with no result: 1,340 s on 16 vCPUs (AMD EPYC)."]}